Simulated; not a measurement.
{"formula": "SrCuScS3", "space_group": "P2_1/m", "property": "spin–orbit splittings at the band edges", "method": {"name": "r²SCAN with spin–orbit coupling", "program": "dft", "known_error": "In our tests on 11 semiconductors with no atom heavier than tellurium, r²SCAN's split-off energies were typically 5% under the measured ones (in Carrier and Wei, arXiv:cond-mat/0403409), while its gaps are usually too narrow, and its spin splittings have had only one test against measurement (Sakano et al., arXiv:1205.3005)."}, "notes": ["The bands, and so the gap, were made self-consistent with spin–orbit coupling, with no atom moved.", "The crystal has an inversion, which with time reversal keeps every level twofold, so no band's spins are split.", "Coordinates of k are in the reciprocal axes of the conventional cell.", "The remaining notes are on the crystal's structure and ground state.", "r²SCAN puts Cu's and Ag's filled d levels too high, so such a compound's gap is typically 0.6 to 1.1 eV too narrow, and can close."], "caution": "The crystal's structure or ground state is in some doubt; see the notes after the results.", "values": {"r²SCAN_gap_without_the_coupling_eV": 0.71, "r²SCAN_gap_with_the_coupling_eV": 0.7, "valence_top_at": "Γ", "conduction_bottom_at": "zone-boundary point k = (0, 0, 0.5)", "valence_spin_splitting_meV": 0, "valence_spin_splitting_coefficient_α_eV_Å": 0, "conduction_spin_splitting_meV": 0, "conduction_spin_splitting_coefficient_α_eV_Å": 0}, "measured": ["Measured on SrScCuS3 (Cmcm): band gap 2.24 eV (powder, diffuse reflectance)."], "structure": {"cell": {"a": 7.958, "b": 3.818, "c": 8.545, "beta": 105.77}, "sites": [["Sr", "2e", 0.2007, 0.25, 0.2438], ["Cu", "2e", 0.0856, 0.25, 0.5907], ["Sc", "2e", 0.6751, 0.25, 0.1612], ["S", "2e", 0.1097, 0.25, 0.8647], ["S", "2e", 0.5509, 0.25, 0.8436], ["S", "2e", 0.7725, 0.25, 0.4728]], "relaxed_in": "r²SCAN", "starting_structure": "a calculated one from the Open Quantum Materials Database"}, "ground_state": {"method": "r²SCAN", "program": "dft", "energy_above_hull_meV_per_atom": 16, "magnetic_order": "none"}, "notes_on_the_results": {"notes": ["Without the coupling, neither edge is a threefold level that lies clear of the other bands, so no split-off energy is given.", "The remaining notes are on the crystal's structure and ground state.", "The crystal lies 16 meV per atom above another structure of this formula, one from Alexandria in space group Cmcm."]}, "run_times": {"this_property": ["r²SCAN+SOC single point with band energies (12 atoms, 60 k-points, with a search for the band edges over many further k-points): 14 s on 16 vCPUs (AMD EPYC)."]}}